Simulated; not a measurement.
{"property": "adsorption energy", "adsorbate": "C4F6", "adsorbate_name": "hexafluorobutadiene", "adsorbate_formula": "C4F6", "surface": "bare monoclinic HfO₂(001)", "series": ["Adsorption of the fluorocarbons on bare monoclinic HfO₂(001), changing the carbon frame", "Adsorption of C4F6 on monoclinic HfO₂(001), changing how the surface is ended"], "definition": "The energy of the slab with one adsorbate, less those of the relaxed clean slab and the free adsorbate, so that a negative one means binding. It has no zero-point, thermal or spin–orbit term.", "method": "Plane-wave PAW DFT, with a dipole correction and Gaussian smearing of 0.01 eV, extrapolated to none. r²SCAN+rVV10 relaxed the slabs at a cutoff of 570 eV with the Γ point. rev-vdW-DF2, RPBE-D3, HSE06-D3 and ωB97M-V are self-consistent single points on those structures, at 510 eV (570 for ωB97M-V). D3 is the dftd3 library's, with zero damping for RPBE and Becke–Johnson damping for HSE06. The free adsorbate is in a box, at Γ, relaxed from a conformer that the learned potential OrbMol chose. The DFT code's cutoffs are the middle of a smooth edge, and its single points have its search for lower electronic states. The slab's runs have no spin, and that with the adsorbate was tested for a magnetic state.", "slab": "The slab was cut from the bulk crystal, with 4 trilayers, of which the lowest is held. Its back is bare and relaxed. Its cell has 64 O and 32 Hf, and one adsorbate on one side, which is 0.95 per nm².", "search": "The learned potential PET-MAD with D3 and another learned potential proposed poses from 240 starts and 64 further moves. DFT took a few steps in 13 trials, and went on to relax 4. The search was for the whole molecule, and didn't look for its reactions, whose products may lie much lower. Whichever whole structure was lowest was relaxed further, with a tolerance of 0.005 eV/Å. Starts were put in contact, so a barrier may lie between the gas and a structure here.", "known_errors": "Against 25 measured energies of small molecules on bare MgO, TiO₂ and ZnO, r²SCAN+rVV10 passed our check. It missed them by 0.12 eV on average (20% of their mean), always binding too strongly, and changes between like cases by 0.08 eV (23%). The other methods' errors in the energies were 9% in rev-vdW-DF2, 17% in RPBE-D3, 24% in HSE06-D3 and 19% in ωB97M-V. None of those adsorbates had F, so this case counts as unchecked. In 76 adsorptions of molecules on silicon and, less often, its oxide and nitride, mostly weak ones, the mean differences from our values corrected to CCSD(T) were 8% (0.05 eV) for r²SCAN+rVV10, 10% for rev-vdW-DF2, 12% for ωB97M-V, 15% for RPBE-D3 and 17% for HSE06-D3. In 70 random cases, two searches that were at least as thorough as this one differed by over 0.05 eV in five (by up to 1.2 eV, or about 50%), and in a sixth only one of them found a minimum with the molecule whole. So a lower structure is missed in a few per cent or more. In 25 cases, 1.3 to 2 times the area moved the energy by 0.02 eV on average (1%), and 0.19 at most. In 27 cases on nine crystalline faces, a slab half as thick again moved it by 0.01 eV on average (1%) and 0.08 at most, but on rutile TiO₂(110) the thickness moved it by up to 0.3 eV (12%).", "notes": ["The energies here count from a higher, metastable form."], "adsorption_energy_eV": {"r²SCAN+rVV10": -2.54, "rev-vdW-DF2": -1.86, "RPBE-D3": -1.15, "HSE06-D3": -2.23, "ωB97M-V": -2.52}, "agreement": "The 5 functionals agree on the sign. They span 1.39 eV, or 55% of r²SCAN+rVV10's value.", "lower_product_from_another_start": {"about": "So in r²SCAN+rVV10 the whole adsorbate is at best metastable. The barrier to this wasn't calculated and may be high, and other products may lie lower.", "binding": "It is split into C4F4 (bonded to the surface's Hf and O) and 2 × F (bonded to the surface's Hf). Within the adsorbate 2 C–F bonds opened. Within the slab 1 Hf–O bond opened and 2 Hf–O bonds formed.", "energy_from_the_same_zero_eV": {"r²SCAN+rVV10": -6.03, "rev-vdW-DF2": -5.02, "RPBE-D3": -4.08, "HSE06-D3": -5.59, "ωB97M-V": -6.03}}, "in_r²SCAN+rVV10": {"geometry": {"about": "A bond here is a distance within 0.4 Å of the sum of two covalent radii, or 0.3 Å with H.", "binding": "1 of its C is bonded to 1 Hf of the surface; 1 of its C is bonded to 1 O of the surface; 2 of its F are each bonded to 1 Hf of the surface; 1 of its F is bonded to 2 Hf of the surface. Within the slab 1 Hf–O bond opened and 1 Hf–O bond formed.", "bonds_to_the_surface": {"adsorbate C (which had bonds to 2 C and 1 F) to surface Hf (which had bonds to 5 O)": {"ang": [2.33], "bond_index_ICOBI": [0.45]}, "adsorbate C (which had bonds to 1 C and 2 F) to surface O (which had bonds to 2 Hf)": {"ang": [1.33], "bond_index_ICOBI": [1.08]}, "adsorbate F (which had bonds to 1 C) to surface Hf (which had bonds to 5 O)": {"ang": [2.29, 2.63], "bond_index_ICOBI": [0.24, 0.1]}, "adsorbate F (which had bonds to 1 C) to surface Hf (which had bonds to 6 O)": {"ang": [2.4, 2.62], "bond_index_ICOBI": [0.18, 0.1]}}, "height_of_its_lowest_C_over_the_outermost_O_ang": 0.96, "its_most_changed_bonds_free_and_adsorbed_ang": {"C–F": [[1.349, 1.518], [1.312, 1.457], [1.349, 1.416], [1.309, 1.339]], "C–C": [[1.333, 1.497], [1.437, 1.423], [1.333, 1.333]]}, "largest_move_in_the_slab_but_for_H_ang": {"O": 1.68}, "shortest_distance_to_its_periodic_images_ang": 6.02}, "parts_of_the_energy_eV": {"straining_the_slab": 1.92, "straining_the_adsorbate": 3.73, "between_its_periodic_images_without_the_slab": 0.0, "joining_the_two_in_those_shapes": -8.19}, "rVV10's_term_within_the_whole_eV": -0.56, "bader_charges_e": {"net_on_the_adsorbate's_atoms": -0.16, "at_its_closest_bonds_before_and_after": {"adsorbate C (which had bonds to 2 C and 1 F)": [0.71, 0.11], "adsorbate C (which had bonds to 1 C and 2 F)": [1.26, 1.77], "surface O (which had bonds to 2 Hf)": [-1.32, -1.31], "surface Hf (which had bonds to 6 O)": [2.67, 2.71]}}, "dipole_of_the_free_adsorbate_debye": 1.0, "shift_of_the_vacuum_level_on_adsorption_eV": -0.06, "other_relaxed_structures": [{"binding": "1 of its C is bonded to 1 Hf of the surface; 3 of its F are each bonded to 1 Hf of the surface; 1 of its C is bonded to 1 O of the surface. Within the slab 2 Hf–O bonds opened and 2 Hf–O bonds formed.", "closest_bonds": ["adsorbate C (which had bonds to 2 C and 1 F) to surface Hf (which had bonds to 6 O), 2.34 Å", "adsorbate F (which had bonds to 1 C) to surface Hf (which had bonds to 6 O), 2.23 Å"], "energy_from_the_same_zero_eV": -2.35}], "structure": {"about": "In Å, from the slab's nearest atom, with z along the outward normal.", "cell_ang": [[10.179, 0.0, 0.0], [0.0, 10.368, 0.0], [0.0, 0.0, 31.0]], "adsorbate": ["F -4.48 -1.58 3.13", "C -3.39 -1.01 2.72", "F -2.37 -1.29 3.47", "C -3.31 -0.24 1.63", "F -4.56 -0.03 1.01", "C -2.25 0.31 0.86", "F -2.15 1.81 1.10", "C -0.85 -0.22 1.00", "F -0.29 0.04 2.19", "F -1.06 -1.66 0.96"], "nearest_atoms_of_the_slab": ["O 0.00 0.00 0.00", "Hf -3.38 1.48 -0.80", "Hf -0.07 -1.77 -1.22", "Hf -5.59 -1.27 -1.06", "O 0.94 -3.07 -0.11", "O -6.90 0.02 -0.31", "O -4.62 2.67 0.06", "O -4.46 -2.66 -0.02", "O -1.99 2.57 -1.63", "O -1.85 -2.62 -1.60", "O -4.02 -0.15 -1.91", "O 0.66 2.73 -0.02", "Hf -0.56 3.89 -1.07", "Hf 1.72 1.24 -0.88", "Hf -3.22 -3.88 -0.92", "O -1.78 5.21 -0.23", "O 1.23 -0.38 -2.19", "O -1.22 -0.54 -2.82"]}}, "orbital_levels_from_the_vacuum_eV": {"about": "A thin slab's edges differ from a thick crystal's, and may be those of either face. An empty level within 1.2 eV of the vacuum is left out.", "r²SCAN+rVV10": {"clean_slab_over_the_whole_zone": {"highest_filled": -7.39, "lowest_empty": -3.16}, "free_adsorbate": {"highest_filled": -6.39, "lowest_empty": -1.8}, "with_the_adsorbate_on_the_mesh": {"highest_filled": -7.06, "lowest_empty": -3.09, "shares_of_those_on_the_adsorbate": [0.82, 0.0]}}, "HSE06": {"clean_slab_over_the_whole_zone": {"highest_filled": -8.09, "lowest_empty": -2.76}, "free_adsorbate": {"highest_filled": -7.12, "lowest_empty": -1.49}, "with_the_adsorbate_on_the_mesh": {"highest_filled": -7.74, "lowest_empty": -2.76, "shares_of_those_on_the_adsorbate": [0.84, 0.0]}}}, "runs_below": "They are those on the slab with its adsorbate, and any that ran out of memory. The references' had like inputs, and are left out with their warnings. The first steps were stopped after six on purpose, which the DFT code can call a failure.", "run_times": ["relaxations with a learned potential, and not DFT (106 atoms): 35 s on one shared H100.", "search for poses with the learned potential PET-MAD-S 1.6.0 and D3 (106 atoms): 1,437 s on 16 vCPUs (AMD EPYC).", "r²SCAN+rVV10 first steps from several poses in the DFT code, 4 runs (106 atoms): 353 to 844 s each on 8 vCPUs (AMD EPYC, Intel Xeon).", "r²SCAN+rVV10 relaxation, 5 runs (106 atoms): 147 to 597 s each on 8 vCPUs (AMD EPYC, AMD EPYC 9755, Intel Xeon).", "r²SCAN+rVV10 single point, 4 runs (106 atoms): 495 to 784 s each on 8 vCPUs (AMD EPYC, AMD EPYC 9755, Intel Xeon).", "rev-vdW-DF2 and RPBE single points, 2 runs (106 atoms): 58 to 105 s each on 8 vCPUs (AMD EPYC, AMD EPYC 9755).", "HSE06 single point, 2 runs (106 atoms): 1,149 to 1,170 s each on 8 vCPUs (AMD EPYC 9755, Intel Xeon).", "run in the DFT code that needed more memory: 1,951 s on 8 vCPUs (AMD EPYC 9755).", "ωB97M-V single point (106 atoms): 2,521 s on 16 vCPUs (AMD EPYC 9755).", "ωB97M-V single point (106 atoms): 2,515 s on 8 vCPUs (AMD EPYC)."]}